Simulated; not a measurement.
{"material": "A free film of tetragonal (P4₂/nmc) HfO2 with (110) faces, 6 layers of cations thick, at its crystal's own lattice, with 2 × (O replaced by NH) on each face of the cell", "series": ["A free film of tetragonal (P4₂/nmc) HfO2 with (110) faces, 6 layers of cations thick, at its crystal's own lattice, with both faces ended alike. What changes is the ending.", "A free film of HfO2 with faces that come from the fluorite cube's {100}, 6 layers of cations thick, at its crystal's own lattice, with 2 × (O replaced by NH) on each face of the cell. What changes is the phase and its face.", "A free film of tetragonal (P4₂/nmc) HfO2 with (110) faces, 6 layers of cations thick, at its crystal's own lattice, with n × (O replaced by NH) on each face of the cell. What changes is the number n.", "A free film of a compound in the phase tetragonal (P4₂/nmc) with (110) faces, 6 layers of cations thick, at its crystal's own lattice, with 2 × (O replaced by NH) on each face of the cell. What changes is the compound."], "method": "Plane-wave PAW DFT in VASP 6.6.1, with static nuclei and a 600 eV cutoff, on a neutral periodic film of Hf12O20N4H4 with 14 Å of vacuum and a dipole correction. It was cut from the crystal's r²SCAN+rVV10 structure (indexed on a cell of 3.565, 3.565 and 5.157 Å at 90.0°, 90.0° and 90.0°), with a face of 5.042 × 5.157 Å at 90.0°. Energies are on a 2×2 k-mesh that is shifted off Γ. Levels are on a 2×2 one with Γ, which can miss a band's edge, and so are HSE06's energies, as differences from r²SCAN+rVV10's. One-shot HSE06 is HSE06's energy and levels on r²SCAN+rVV10's orbitals, without self-consistency. There is no vibrational energy, substrate or electrode. The learned potential PET-MAD, with an electrostatic term of ours, relaxed 628 arrangements of a face on 1 cut of the crystal, with the inside held, and then 50 whole films. It also relaxed 12 starts made from the forms that like films take at another thickness or strain, in a smaller cell or in a like compound. With steps from PET-MAD, r²SCAN+rVV10 relaxed 6 structures, and this is the lowest that keeps the phase. The others ended +0.32, -1.00, -1.10, -1.32 and -1.73 eV from it. One that only DFT keeps may have little or no barrier against leaving its phase. No larger cell was searched, and no other phase unless this film or a like one fell into it. Every atom was free, with no symmetry. The other functionals' values are single points on that structure and on its crystal's. By our own marks, a film keeps its phase if at most a twentieth of its middle layers' bonds break, as few are new, and as vectors they lie within 0.3 Å of the crystal's on average, and keep 40% of the differences between their lengths. A bond that moves by over 1.2 Å counts as broken.", "known_errors": ["We have no measured energy for this sort of ending.", "The crystals' ionisation energies in HSE06, one-shot or self-consistent, against 9 from photoemission on oxides and GaN: 7% off on average (our mark is 10%), and 3 are too large in size; the changes between them are 71% off (mark 50%), and 24 of 27 go the right way. This missed our marks.", "A search with twice the effort, from another seed, found a lower form, by over 0.02 J/m², in 3 of 34 films with an ending or moved ions that keep their phase. The largest gain was 0.09 J/m², or 8% of their mean surface energy.", "The records give the forms so found, but a film with no such start may have missed as much.", "With hydrogen on the faces, the levels depend on which of several nearly tied arrangements is lowest. In 33 of our first 94 watered films with several forms, those within 0.1 eV of each other differed by over 0.5 eV in the vacuum's step, and by up to 1.9 eV, or 30% of an ionisation energy.", "In PBEsol, Quantum ESPRESSO's energies for each area differ from VASP's by 1.1% on average, in 82 of our bare films.", "On average over the 348 of our bare HfO2 films that had both, one-shot HSE06 differs from self-consistent HSE06 by 0.3% in the energy for each area, +0.05 eV (+0.6%) in the ionisation energy and +0.13 eV (+2.5%) in the gap.", "Another code, our DFT code, with its own PAW files, puts the polar, antipolar and tetragonal crystals' r²SCAN+rVV10 energies over the monoclinic's within 2.1 meV per cation of VASP's, and within 3.5%."], "doubts": ["Some of these results are doubtful; see the notes after them."], "thickness_at_the_crystal's_density_nm": 1.51, "r²SCAN+rVV10_phase": "Of the 48 bonds that its middle has as cut, it has broken 0, and it has made 0 new. As vectors they lie 0.13 Å from the crystal's, and have 99% of the differences between their lengths. The coordination there is 6.7. So it keeps its phase. It is only metastable, as another film that was found lies 1.73 eV a cell (144 meV per cation) lower in r²SCAN+rVV10, at the same lattice. Of the 48 bonds that that one's middle has as cut, it has broken 6, and it has made 0 new. As vectors they lie 0.68 Å from the crystal's, and have 39% of the differences between their lengths. The coordination there is 6.7. So it has left its phase, as it was cut. Of the compound's crystals that we calculated, each turned and strained to fit, the nearest to its middle is monoclinic (P2₁/c), with the atoms a root-mean-square 0.18 Å off, and the next is non-polar orthorhombic (Pbcn), at 0.34 Å. That is no close fit.", "energies": {"about": "The film's energy over that of its crystal and the gases, for the area of its two faces, so it's their mean. The cell takes up 4 NH3 and gives off 4 H2O, as free molecules at 0 K.", "surface_energy_J_per_m2": {"r²SCAN+rVV10": 3.388, "r²SCAN": 3.156, "PBEsol": 2.901, "LDA": 3.18, "one-shot HSE06": 2.876, "HSE06": 2.869, "spread_as_percent_of_the_main_value": 15}, "the_compound's_usual_phase": "monoclinic (P2₁/c)", "the_film's_energy_over_that_phase's_crystal_and_the_gases_meV_per_cation": {"r²SCAN+rVV10": 1044.2, "r²SCAN": 1001.2, "PBEsol": 919.4, "LDA": 974.8, "one-shot HSE06": 933.5, "HSE06": 930.8}, "its_own_crystal's_part_of_that_meV_per_cation": {"r²SCAN+rVV10": 127.8, "r²SCAN": 147.5, "PBEsol": 134.8, "LDA": 114.6, "one-shot HSE06": 155.5, "HSE06": 154.7}, "coverage": "7.69 × (O replaced by NH) per nm²", "energy_of_the_change_from_the_bare_film_eV": {"for": "each (O replaced by NH)", "r²SCAN+rVV10": 0.895, "r²SCAN": 0.938, "PBEsol": 0.793, "LDA": 0.752, "one-shot HSE06": 0.82, "HSE06": 0.817, "methods_agree_on_the_sign": "yes"}}, "r²SCAN+rVV10_stress": {"about": "The film's stress beyond its crystal's, as the mean of its two faces. It's positive where a face would shrink, and x is along the cell's first axis.", "surface_stress_N_per_m": {"xx": -0.62, "yy": 1.55, "xy": 0.14}}, "levels_eV": {"the_top's_vacuum_over_the_bottom's": {"r²SCAN+rVV10": -0.01, "r²SCAN": -0.01, "PBEsol": -0.01, "LDA": -0.01, "HSE06": -0.01}, "about_the_edges": "Against the vacuum beside each face. The film's own edges are its last filled and first empty levels, wherever in the film they lie. The crystal's edges are those of the bulk, placed by the mean potential at the middle layers' cations, so they leave out surface states and confinement.", "the_film's_own_edges": {"r²SCAN+rVV10": {"top": {"ionisation_energy": 5.38, "electron_affinity": 2.06}, "bottom": {"ionisation_energy": 5.39, "electron_affinity": 2.08}, "gap": 3.31}, "one-shot HSE06": {"top": {"ionisation_energy": 5.95, "electron_affinity": 1.62}, "bottom": {"ionisation_energy": 5.97, "electron_affinity": 1.63}, "gap": 4.33}, "HSE06": {"top": {"ionisation_energy": 5.89, "electron_affinity": 1.64}, "bottom": {"ionisation_energy": 5.9, "electron_affinity": 1.65}, "gap": 4.25}}, "the_crystal's_edges": {"r²SCAN+rVV10": {"top": {"ionisation_energy": 6.13, "electron_affinity": 0.96}, "bottom": {"ionisation_energy": 6.14, "electron_affinity": 0.97}, "gap": 5.17}, "one-shot HSE06": {"top": {"ionisation_energy": 6.84, "electron_affinity": 0.49}, "bottom": {"ionisation_energy": 6.85, "electron_affinity": 0.51}, "gap": 6.34}, "HSE06": {"top": {"ionisation_energy": 6.76, "electron_affinity": 0.52}, "bottom": {"ionisation_energy": 6.77, "electron_affinity": 0.53}, "gap": 6.24}}, "change_in_the_crystal's_ionisation_energy_from_the_bare_film_as_the_faces'_mean": {"r²SCAN+rVV10": -2.17, "one-shot HSE06": -2.17, "HSE06": -2.27, "methods_agree_on_the_sign": "yes"}}, "r²SCAN+rVV10_structure": {"about": "Coordinations are Hoppe's effective ones, with their weighted bond lengths. An anion's charge is Bader's, with its hydrogens'. A face's anions are those down to 1.2 Å under its outer layer of cations.", "space_group_within_0.05_A": "P2", "its_cut_leaves_two_like_faces": true, "the_crystal": {"coordination": 6.8, "bond_A": 2.143, "bader_charge_e": 2.67, "anions": ["8 O on 4 cations at 2.21 Å, -1.33 e"]}, "layers_of_cations_from_the_top": {"coordination": [5.0, 6.7, 6.7, 6.7, 6.7, 5.0], "bond_A": [2.085, 2.147, 2.143, 2.142, 2.149, 2.084], "bader_charge_e": [2.51, 2.64, 2.67, 2.67, 2.64, 2.51]}, "spacings_between_them_A": [2.42, 2.545, 2.527, 2.542, 2.426], "their_changes_from_the_crystal's_percent": [-4.0, 1.0, 0.2, 0.8, -3.8], "each_face's_anions_and_any_foreign_ones_inside": {"top": ["1 N on 4 cations at 2.15 Å, -1.67 e", "1 NH2 on 2 cations at 2.37 Å, -0.66 e", "1 O on 2 cations at 2.03 Å, -1.30 e", "1 O on 3 cations at 2.12 Å, -1.34 e"], "bottom": ["1 N on 4 cations at 2.15 Å, -1.67 e", "1 NH2 on 2 cations at 2.36 Å, -0.67 e", "1 O on 2 cations at 2.03 Å, -1.30 e", "1 O on 3 cations at 2.11 Å, -1.34 e"]}, "cell_A": [[5.042, 0.0, 0.0], [0.0, 5.157, 0.0], [0.0, 0.0, 30.8]], "fractional_positions": {"H": "0.6533 0.8287 0.7720; 0.8759 0.6133 0.7616; 0.6218 0.6098 0.2394; 0.8437 0.8243 0.2280", "N": "0.7494 0.7413 0.7467; 0.2388 0.7705 0.6731; 0.2630 0.7699 0.3272; 0.7492 0.7393 0.2537", "O": "0.2248 0.2661 0.7396; 0.7164 0.2180 0.6740; 0.7296 0.7154 0.6600; 0.2299 0.2646 0.6563; 0.7555 0.2854 0.5861; 0.2633 0.6970 0.5856; 0.7554 0.7917 0.5804; 0.2737 0.1845 0.5768; 0.7514 0.6913 0.5002; 0.2512 0.7902 0.5002; 0.7505 0.2005 0.5000; 0.2504 0.3026 0.5000; 0.2303 0.1866 0.4230; 0.7456 0.7916 0.4201; 0.2378 0.6986 0.4149; 0.7479 0.2851 0.4139; 0.2711 0.2643 0.3437; 0.7729 0.7110 0.3407; 0.7855 0.2141 0.3259; 0.2755 0.2664 0.2604", "Hf": "0.0061 0.0206 0.7041; 0.4637 0.4933 0.7005; 0.4874 0.9840 0.6243; 0.9896 0.5198 0.6233; 0.5055 0.4877 0.5424; 0.0032 0.9962 0.5399; 0.4970 0.9963 0.4604; 0.9951 0.4878 0.4578; 0.5096 0.5185 0.3772; 0.0131 0.9836 0.3759; 0.0366 0.4930 0.2998; 0.4934 0.0210 0.2958"}}, "notes_on_the_results": {"doubts": ["Any faces with which it leaves its phase are passed over, so its faces needn't be those that it has at other thicknesses.", "No barrier towards the lower film was calculated, so this one may only rest on a shoulder on the way there.", "The bare film keeps this phase only while its symmetry is held, and the ending's energy counts from that held film."]}, "run_times": ["a crystal's r²SCAN+rVV10 relaxation in VASP, with steps from PET-MAD, 6 runs (12 atoms): 264 to 519 s each on 8 vCPUs (AMD EPYC).", "a search of the faces with the learned potential PET-MAD, 5 runs (36 to 40 atoms): 157 to 581 s each on 16 vCPUs (AMD EPYC, Intel Xeon).", "a film's r²SCAN+rVV10 relaxation in VASP, with steps from PET-MAD, 22 runs (36 to 40 atoms): 452 to 2,243 s each on 16 vCPUs (AMD EPYC, Intel Xeon).", "relaxations with the learned potential PET-MAD, 6 runs (36 to 40 atoms): 30 to 121 s each on 8 vCPUs (AMD EPYC, Intel Xeon).", "a film's single points in VASP, in r²SCAN+rVV10, r²SCAN, PBEsol and the LDA, with Bader's charges by critic2, 2 runs (36 to 40 atoms): 438 to 549 s each on 16 vCPUs (AMD EPYC, Intel Xeon).", "a film's one-shot HSE06 single point in VASP, after one in r²SCAN+rVV10, 2 runs (36 to 40 atoms): 322 to 351 s each on 16 vCPUs (AMD EPYC, Intel Xeon).", "a film's HSE06 single point in VASP, after one in r²SCAN+rVV10, 2 runs (36 to 40 atoms): 1,329 to 1,546 s each on 32 vCPUs (AMD EPYC, Intel Xeon).", "a crystal's single points in VASP, in r²SCAN+rVV10, r²SCAN, PBEsol and the LDA, with Bader's charges by critic2, 2 runs (12 atoms): 212 to 288 s each on 8 vCPUs (AMD EPYC).", "a crystal's one-shot HSE06 single point in VASP, after one in r²SCAN+rVV10, 3 runs (12 atoms): 132 to 157 s each on 8 vCPUs (AMD EPYC).", "a crystal's HSE06 single point in VASP, after one in r²SCAN+rVV10 (12 atoms): 391 s on 16 vCPUs (Intel Xeon).", "a crystal's HSE06 single point in VASP, after one in r²SCAN+rVV10, 2 runs (12 atoms): 583 to 947 s each on 32 vCPUs (AMD EPYC).", "a crystal's r²SCAN+rVV10 relaxation in VASP, with steps from PET-MAD, 3 runs (12 to 24 atoms): 415 to 482 s each on 16 vCPUs (AMD EPYC).", "a crystal's single points in VASP, in r²SCAN+rVV10, r²SCAN, PBEsol and the LDA, with Bader's charges by critic2 (12 atoms): 176 s on 16 vCPUs (AMD EPYC).", "a molecule's r²SCAN+rVV10 relaxation in VASP, and its single points in the other functionals, 2 runs (3 to 4 atoms): 344 to 457 s each on 16 vCPUs (AMD EPYC, Intel Xeon)."]}